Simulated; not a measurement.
{"material": "amorphous Ta₀.₈Zr₀.₂O₂.₄ on Ga₂AsP", "family": "amorphous insulators on silicon, germanium and other cubic channels", "design": {"channel": "Ga2AsP", "host": "Ta", "guest": "Zr", "share": 0.2, "nitrogen": 0}, "what": "one periodic stack of amorphous Ta₀.₈Zr₀.₂O₂.₄ and Ga₂AsP(001), with two interfaces", "formula": "Ga48Ta28Zr7As20O96P20", "method": "A stack is periodic, with two abrupt interfaces on Ga₂AsP(001), and has no native oxide, interlayer, hydrogen or fixed charge. Both of the channel's faces end in Ga. The insulator has just enough extra anions to take the electrons of the faces' cut bonds. The channel is an unstrained, ordered cell of eight atoms, and not a random alloy. The insulator was melted and quenched between the faces by the learned potential PET-MAD, with every mass set to 25 u, under restraints that keep the channel whole, its back bonds free of anions, the anions apart and the film unpolarised. Then r²SCAN relaxed it for up to about eight steps at one k-point, with the channel's inner planes held, and lined up the two sides by the potentials at their atoms. The insulator's edges are medians over 6 cells of the glass alone, which PET-MAD quenched and r²SCAN relaxed. They are from PBE0 with 1/ε∞ of exact exchange, in one snapshot of PET-MAD's zero-point and 300 K vibrations. The channel's edges are HSE06's at r²SCAN's lattice, with the valence edge raised as spin–orbit coupling raises r²SCAN's. The code is our DFT code, but for the channel's lattice and spin–orbit shift and the glass's ε∞, which are VASP's.", "check_against_measurements": {"summary": "This method failed its check, against internal photoemission from one group on 12 channels and photoemission from seven groups on silicon. Between channels, a change in the insulator's conduction edge over the channel's valence edge was 0.68 eV off (root mean square), where 0.5 was allowed and predicting no change gives 0.70. A change of insulator was 0.69 eV off for electrons, against 0.64, and 0.87 for holes, against 0.92. Without silica, both were about twice as far off as predicting no change. Against internal photoemission, the conduction edges of insulators other than silica lay 0.5 eV too low on silicon, on average, and 0.5 eV too high on germanium. Barriers for holes were 0.7 eV too high on average, and Al₂O₃'s and HfO₂'s on silicon 0.9 to 2.3 eV too high. Nine of the alloy channels weren't compared, SiGe among them. The channel's gap, which the barrier for electrons subtracts, is unchecked, as are the density, the permittivity and the bonds.", "properties": {}}, "caveats": ["The potential feels no long-range field, and it sets where the ions near the interface end up, and so the interface's dipole. Melting eight pairs again in r²SCAN moved their mean barriers by up to 0.7 eV, and the standard errors leave that out.", "A stack has a gap if r²SCAN gives it over 0.3 eV at its one k-point. The others are averaged in, and the mean is unsound if they are the majority.", "By our own rule, a cell is partly crystallised if its cations' strongest Bragg peak is over half a perfect crystal's. Glassy ones have 0.15 to 0.4 of it, and some lie between.", "The hybrid's gaps of these glasses can miss those of real films by about 2 eV either way. Silica's is 9.9 eV against a measured 8.9 (Afanas'ev and Stesmans, 2000)."], "this_stack": {"electron_barrier_ev": 0.41, "hole_barrier_ev": 3.338, "r2scan_gap_at_one_k_point_ev": 1.731}, "mean_of_all_stacks": {"electron_barrier_ev": 0.809, "hole_barrier_ev": 2.939, "percent_with_a_gap": 100.0}, "partly_crystallised": false, "strongest_bragg_peak_of_the_cations": 0.327, "mean_atom_of_the_channel_faces": {"bonds_to_insulator_anions": 1.938, "bonds_to_insulator_cations": 0.0, "bonds_along_the_face": 0.0, "share_with_under_four_bonds": 0.062}, "largest_force_left_ev_angstrom": 0.1, "quench_ps": 14.1, "structure_from_learned_potential": {"lattice_angstrom": [[11.115, 0.0, 0.0], [0.0, 11.115, 0.0], [0.0, 0.0, 32.172]], "sites_fractional": [["Ga", 0.0076, 0.0009, 0.4259], ["Ga", 0.268, 0.2792, 0.4382], ["Ga", 0.9684, 0.4837, 0.4417], ["Ga", 0.2604, 0.7737, 0.4252], ["Ga", 0.4715, 0.9761, 0.4333], ["Ga", 0.7638, 0.2732, 0.4344], ["Ga", 0.4985, 0.4898, 0.4282], ["Ga", 0.7173, 0.7224, 0.4339], ["P", 0.1222, 0.3827, 0.3959], ["As", 0.3729, 0.1317, 0.3925], ["P", 0.1286, 0.8824, 0.3835], ["As", 0.3769, 0.6258, 0.3872], ["P", 0.6285, 0.3727, 0.388], ["As", 0.8693, 0.1287, 0.3895], ["P", 0.6183, 0.8716, 0.3921], ["As", 0.8729, 0.6243, 0.3926], ["Ga", 0.0067, 0.2527, 0.3487], ["Ga", 0.2501, 0.0088, 0.3447], ["Ga", 0.003, 0.7491, 0.3465], ["Ga", 0.2414, 0.4991, 0.3477], ["Ga", 0.5052, 0.2484, 0.3465], ["Ga", 0.7438, 0.9992, 0.3474], ["Ga", 0.5055, 0.7496, 0.3451], ["Ga", 0.7478, 0.5022, 0.3463], ["P", 0.125, 0.125, 0.3023], ["As", 0.375, 0.375, 0.3023], ["P", 0.125, 0.625, 0.3023], ["As", 0.375, 0.875, 0.3023], ["P", 0.625, 0.125, 0.3023], ["As", 0.875, 0.375, 0.3023], ["P", 0.625, 0.625, 0.3023], ["As", 0.875, 0.875, 0.3023], ["Ga", 0.0044, 0.0, 0.2591], ["Ga", 0.2456, 0.25, 0.2591], ["Ga", 0.0044, 0.5, 0.2591], ["Ga", 0.2456, 0.75, 0.2591], ["Ga", 0.5044, 0.0, 0.2591], ["Ga", 0.7456, 0.25, 0.2591], ["Ga", 0.5044, 0.5, 0.2591], ["Ga", 0.7456, 0.75, 0.2591], ["P", 0.125, 0.375, 0.2159], ["As", 0.375, 0.125, 0.2159], ["P", 0.125, 0.875, 0.2159], ["As", 0.375, 0.625, 0.2159], ["P", 0.625, 0.375, 0.2159], ["As", 0.875, 0.125, 0.2159], ["P", 0.625, 0.875, 0.2159], ["As", 0.875, 0.625, 0.2159], ["Ga", 0.0044, 0.25, 0.1727], ["Ga", 0.2456, 0.0, 0.1727], ["Ga", 0.0044, 0.75, 0.1727], ["Ga", 0.2456, 0.5, 0.1727], ["Ga", 0.5044, 0.25, 0.1727], ["Ga", 0.7456, 0.0, 0.1727], ["Ga", 0.5044, 0.75, 0.1727], ["Ga", 0.7456, 0.5, 0.1727], ["P", 0.125, 0.125, 0.1296], ["As", 0.375, 0.375, 0.1296], ["P", 0.125, 0.625, 0.1296], ["As", 0.375, 0.875, 0.1296], ["P", 0.625, 0.125, 0.1296], ["As", 0.875, 0.375, 0.1296], ["P", 0.625, 0.625, 0.1296], ["As", 0.875, 0.875, 0.1296], ["Ga", 0.0098, 0.9962, 0.0859], ["Ga", 0.2422, 0.2503, 0.0854], ["Ga", 0.0066, 0.4989, 0.0859], ["Ga", 0.2438, 0.7536, 0.087], ["Ga", 0.5093, 0.0019, 0.0871], ["Ga", 0.7446, 0.2454, 0.0865], ["Ga", 0.5077, 0.5018, 0.0888], ["Ga", 0.7464, 0.7516, 0.0841], ["P", 0.1241, 0.3772, 0.0411], ["As", 0.3857, 0.1316, 0.0452], ["P", 0.1348, 0.8779, 0.0394], ["As", 0.3806, 0.6292, 0.0492], ["P", 0.6217, 0.3778, 0.0453], ["As", 0.8783, 0.1193, 0.0452], ["P", 0.6257, 0.8814, 0.041], ["As", 0.8899, 0.6309, 0.0388], ["Ga", 0.9808, 0.2628, 0.001], ["Ga", 0.2926, 0.985, 0.0006], ["Ga", 0.0609, 0.7149, 0.9962], ["Ga", 0.2635, 0.5054, 0.0037], ["Ga", 0.4639, 0.2968, 0.0017], ["Ga", 0.7731, 0.9825, 0.9993], ["Ga", 0.4838, 0.7652, 0.0037], ["Ga", 0.7836, 0.4618, 0.0107], ["O", 0.1656, 0.8492, 0.7359], ["O", 0.5489, 0.247, 0.9567], ["Ta", 0.0753, 0.6281, 0.8346], ["O", 0.5482, 0.0532, 0.8973], ["Ta", 0.8551, 0.8899, 0.5105], ["Ta", 0.6544, 0.418, 0.8494], ["O", 0.8456, 0.8604, 0.969], ["O", 0.2069, 0.6944, 0.87], ["O", 0.7496, 0.7569, 0.4881], ["O", 0.8541, 0.7724, 0.5569], ["Ta", 0.6537, 0.5488, 0.6845], ["Ta", 0.6455, 0.1668, 0.9215], ["O", 0.7106, 0.6933, 0.6657], ["Ta", 0.1477, 0.1062, 0.9245], ["O", 0.9867, 0.9486, 0.8015], ["O", 0.3431, 0.8982, 0.8843], ["Ta", 0.771, 0.1174, 0.7522], ["O", 0.0333, 0.7314, 0.938], ["O", 0.42, 0.6673, 0.898], ["Ta", 0.9404, 0.3852, 0.7881], ["O", 0.7578, 0.0145, 0.8047], ["O", 0.0904, 0.2118, 0.5641], ["Zr", 0.3956, 0.8882, 0.5254], ["O", 0.7055, 0.2749, 0.8822], ["O", 0.574, 0.6785, 0.9661], ["O", 0.0891, 0.0902, 0.8647], ["O", 0.1792, 0.1505, 0.708], ["O", 0.6803, 0.2062, 0.4783], ["O", 0.347, 0.8385, 0.589], ["Ta", 0.1665, 0.6369, 0.5083], ["Ta", 0.6068, 0.1269, 0.521], ["O", 0.03, 0.1574, 0.9596], ["O", 0.2843, 0.7456, 0.5196], ["O", 0.9937, 0.5466, 0.7886], ["O", 0.0637, 0.6855, 0.553], ["O", 0.2001, 0.0564, 0.7801], ["O", 0.5143, 0.0002, 0.5682], ["O", 0.4088, 0.0755, 0.7355], ["Ta", 0.2532, 0.9919, 0.7237], ["O", 0.7652, 0.4342, 0.6685], ["O", 0.3155, 0.3435, 0.6681], ["O", 0.4224, 0.6406, 0.7686], ["Ta", 0.3212, 0.5131, 0.6591], ["O", 0.2126, 0.5092, 0.6167], ["Ta", 0.595, 0.7006, 0.7806], ["O", 0.6855, 0.154, 0.5778], ["O", 0.9147, 0.8963, 0.4564], ["O", 0.3223, 0.2235, 0.8351], ["O", 0.3634, 0.4027, 0.979], ["O", 0.4857, 0.0383, 0.8171], ["O", 0.3116, 0.694, 0.6672], ["O", 0.6078, 0.8199, 0.8875], ["O", 0.8735, 0.3647, 0.4591], ["O", 0.2398, 0.4902, 0.5178], ["O", 0.499, 0.5237, 0.6616], ["O", 0.9567, 0.739, 0.8538], ["Zr", 0.2439, 0.7822, 0.9241], ["Ta", 0.8437, 0.8851, 0.8249], ["O", 0.3302, 0.4671, 0.8479], ["O", 0.579, 0.5777, 0.8322], ["O", 0.1427, 0.9315, 0.9275], ["Zr", 0.9106, 0.3346, 0.6887], ["O", 0.7363, 0.9975, 0.5195], ["Ta", 0.2134, 0.3119, 0.715], ["O", 0.2408, 0.5231, 0.7114], ["O", 0.5176, 0.8904, 0.6511], ["O", 0.917, 0.1843, 0.786], ["O", 0.5049, 0.0213, 0.4883], ["O", 0.5281, 0.7666, 0.5187], ["O", 0.55, 0.3261, 0.8187], ["Ta", 0.7576, 0.7363, 0.6072], ["O", 0.646, 0.5689, 0.7417], ["O", 0.8714, 0.6089, 0.6092], ["Ta", 0.1265, 0.3537, 0.5942], ["O", 0.3644, 0.8509, 0.9739], ["O", 0.1535, 0.6755, 0.4518], ["O", 0.8654, 0.3606, 0.9794], ["O", 0.3958, 0.3874, 0.4584], ["Ta", 0.6261, 0.0309, 0.611], ["O", 0.7648, 0.5501, 0.531], ["Zr", 0.279, 0.7031, 0.7362], ["O", 0.2025, 0.6408, 0.9752], ["Zr", 0.3679, 0.6366, 0.8357], ["O", 0.0523, 0.361, 0.7325], ["O", 0.3803, 0.8613, 0.7177], ["O", 0.4913, 0.5004, 0.5279], ["O", 0.8559, 0.1782, 0.7028], ["O", 0.8152, 0.4188, 0.8279], ["O", 0.2067, 0.6609, 0.795], ["Ta", 0.5899, 0.6577, 0.91], ["O", 0.6168, 0.4871, 0.9029], ["O", 0.0909, 0.2911, 0.8133], ["O", 0.2819, 0.0988, 0.9583], ["O", 0.1927, 0.2725, 0.9053], ["O", 0.4892, 0.2474, 0.532], ["O", 0.059, 0.3244, 0.6479], ["Ta", 0.0646, 0.1033, 0.8087], ["O", 0.3215, 0.3057, 0.757], ["Ta", 0.8844, 0.791, 0.9185], ["Zr", 0.4487, 0.194, 0.7892], ["O", 0.7757, 0.6691, 0.9137], ["O", 0.7466, 0.7573, 0.805], ["O", 0.5915, 0.8154, 0.7411], ["O", 0.62, 0.1807, 0.7548], ["O", 0.6276, 0.6725, 0.5823], ["O", 0.2529, 0.9724, 0.6623], ["O", 0.2928, 0.3326, 0.5747], ["O", 0.0975, 0.0974, 0.4608], ["O", 0.6051, 0.5958, 0.4572], ["Ta", 0.6075, 0.6209, 0.5185], ["O", 0.2543, 0.012, 0.5318], ["O", 0.9952, 0.557, 0.4938], ["O", 0.3574, 0.874, 0.4564], ["O", 0.75, 0.0827, 0.9547], ["O", 0.9953, 0.9889, 0.5292], ["O", 0.59, 0.0986, 0.6625], ["Ta", 0.2184, 0.341, 0.8538], ["O", 0.7311, 0.9832, 0.7229], ["O", 0.8435, 0.9239, 0.8818], ["O", 0.7446, 0.9092, 0.6163], ["O", 0.0893, 0.4824, 0.8608], ["O", 0.4841, 0.7911, 0.8202], ["O", 0.2488, 0.2478, 0.4953], ["Ta", 0.3666, 0.3647, 0.5223], ["Ta", 0.9229, 0.584, 0.5506], ["Ta", 0.1237, 0.0998, 0.5186], ["O", 0.8325, 0.3844, 0.7455], ["Ta", 0.4895, 0.9251, 0.8611], ["O", 0.004, 0.4416, 0.5698], ["Zr", 0.5493, 0.9753, 0.7096], ["Ta", 0.3552, 0.8485, 0.6441]]}, "structure_after_r2scan": {"lattice_angstrom": [[11.115, 0.0, 0.0], [0.0, 11.115, 0.0], [0.0, 0.0, 32.172]], "sites_fractional": [["Ga", 0.0048, 0.9976, 0.4249], ["Ga", 0.2656, 0.2751, 0.4359], ["Ga", 0.9691, 0.4794, 0.4395], ["Ga", 0.2581, 0.7715, 0.4243], ["Ga", 0.4724, 0.9738, 0.4314], ["Ga", 0.7626, 0.2697, 0.4333], ["Ga", 0.498, 0.4858, 0.4264], ["Ga", 0.7173, 0.7215, 0.432], ["P", 0.1216, 0.3804, 0.3945], ["As", 0.3728, 0.1296, 0.3915], ["P", 0.1276, 0.8812, 0.3826], ["As", 0.3758, 0.6242, 0.3871], ["P", 0.6286, 0.3699, 0.3868], ["As", 0.8682, 0.1262, 0.3888], ["P", 0.6187, 0.8705, 0.3908], ["As", 0.8727, 0.6226, 0.3918], ["Ga", 0.0058, 0.2509, 0.3481], ["Ga", 0.2494, 0.008, 0.3442], ["Ga", 0.0021, 0.7473, 0.3461], ["Ga", 0.2407, 0.4985, 0.3471], ["Ga", 0.5044, 0.2469, 0.3457], ["Ga", 0.743, 0.9981, 0.3466], ["Ga", 0.5045, 0.748, 0.3449], ["Ga", 0.7471, 0.5014, 0.3458], ["P", 0.125, 0.125, 0.3023], ["As", 0.375, 0.375, 0.3023], ["P", 0.125, 0.625, 0.3023], ["As", 0.375, 0.875, 0.3023], ["P", 0.625, 0.125, 0.3023], ["As", 0.875, 0.375, 0.3023], ["P", 0.625, 0.625, 0.3023], ["As", 0.875, 0.875, 0.3023], ["Ga", 0.0044, 0.0, 0.2591], ["Ga", 0.2456, 0.25, 0.2591], ["Ga", 0.0044, 0.5, 0.2591], ["Ga", 0.2456, 0.75, 0.2591], ["Ga", 0.5044, 0.0, 0.2591], ["Ga", 0.7456, 0.25, 0.2591], ["Ga", 0.5044, 0.5, 0.2591], ["Ga", 0.7456, 0.75, 0.2591], ["P", 0.125, 0.375, 0.2159], ["As", 0.375, 0.125, 0.2159], ["P", 0.125, 0.875, 0.2159], ["As", 0.375, 0.625, 0.2159], ["P", 0.625, 0.375, 0.2159], ["As", 0.875, 0.125, 0.2159], ["P", 0.625, 0.875, 0.2159], ["As", 0.875, 0.625, 0.2159], ["Ga", 0.0044, 0.25, 0.1727], ["Ga", 0.2456, 0.0, 0.1727], ["Ga", 0.0044, 0.75, 0.1727], ["Ga", 0.2456, 0.5, 0.1727], ["Ga", 0.5044, 0.25, 0.1727], ["Ga", 0.7456, 0.0, 0.1727], ["Ga", 0.5044, 0.75, 0.1727], ["Ga", 0.7456, 0.5, 0.1727], ["P", 0.125, 0.125, 0.1296], ["As", 0.375, 0.375, 0.1296], ["P", 0.125, 0.625, 0.1296], ["As", 0.375, 0.875, 0.1296], ["P", 0.625, 0.125, 0.1296], ["As", 0.875, 0.375, 0.1296], ["P", 0.625, 0.625, 0.1296], ["As", 0.875, 0.875, 0.1296], ["Ga", 0.0085, 0.9965, 0.0857], ["Ga", 0.2415, 0.2492, 0.0853], ["Ga", 0.0061, 0.4985, 0.0856], ["Ga", 0.2429, 0.7526, 0.0871], ["Ga", 0.5075, 0.003, 0.0867], ["Ga", 0.7435, 0.2456, 0.0866], ["Ga", 0.5082, 0.5011, 0.0884], ["Ga", 0.745, 0.7515, 0.0841], ["P", 0.1213, 0.3742, 0.0402], ["As", 0.3813, 0.129, 0.0435], ["P", 0.1307, 0.8735, 0.0385], ["As", 0.3766, 0.6261, 0.0487], ["P", 0.6191, 0.3743, 0.0437], ["As", 0.8749, 0.1185, 0.0444], ["P", 0.6209, 0.8788, 0.0402], ["As", 0.8861, 0.6283, 0.0381], ["Ga", 0.9762, 0.2609, 0.9997], ["Ga", 0.2863, 0.9786, 0.9999], ["Ga", 0.0554, 0.7098, 0.9957], ["Ga", 0.2599, 0.5021, 0.003], ["Ga", 0.4587, 0.295, 0.0005], ["Ga", 0.7668, 0.9827, 0.9991], ["Ga", 0.476, 0.7628, 0.0031], ["Ga", 0.7816, 0.4591, 0.0092], ["O", 0.1512, 0.8343, 0.7326], ["O", 0.5325, 0.2357, 0.9541], ["Ta", 0.0666, 0.6161, 0.8338], ["O", 0.5385, 0.0355, 0.8962], ["Ta", 0.8547, 0.8841, 0.5092], ["Ta", 0.6387, 0.4025, 0.8445], ["O", 0.8422, 0.8612, 0.9686], ["O", 0.1978, 0.6812, 0.8688], ["O", 0.7456, 0.7527, 0.4869], ["O", 0.8549, 0.7658, 0.5551], ["Ta", 0.6425, 0.5368, 0.6802], ["Ta", 0.631, 0.1547, 0.9202], ["O", 0.6997, 0.6817, 0.6617], ["Ta", 0.1396, 0.097, 0.9234], ["O", 0.9722, 0.9344, 0.7999], ["O", 0.3319, 0.8841, 0.8818], ["Ta", 0.7601, 0.0941, 0.7488], ["O", 0.026, 0.722, 0.9368], ["O", 0.4153, 0.6536, 0.8942], ["Ta", 0.929, 0.3729, 0.7852], ["O", 0.7445, 0.9955, 0.8021], ["O", 0.0898, 0.2045, 0.5633], ["Zr", 0.3944, 0.8841, 0.5228], ["O", 0.6817, 0.2624, 0.879], ["O", 0.562, 0.6701, 0.9657], ["O", 0.0807, 0.0797, 0.863], ["O", 0.1641, 0.1359, 0.702], ["O", 0.6795, 0.2025, 0.4776], ["O", 0.3458, 0.828, 0.5865], ["Ta", 0.1628, 0.6351, 0.5052], ["Ta", 0.6058, 0.1225, 0.5199], ["O", 0.0241, 0.152, 0.9584], ["O", 0.2682, 0.7565, 0.5154], ["O", 0.9838, 0.5323, 0.7874], ["O", 0.0634, 0.6744, 0.5523], ["O", 0.1785, 0.0459, 0.7752], ["O", 0.5117, 0.9923, 0.5662], ["O", 0.3888, 0.062, 0.7329], ["Ta", 0.2362, 0.9777, 0.7194], ["O", 0.7541, 0.4221, 0.6648], ["O", 0.2975, 0.3306, 0.6616], ["O", 0.4084, 0.6311, 0.7649], ["Ta", 0.3114, 0.5012, 0.6553], ["O", 0.2009, 0.5062, 0.6135], ["Ta", 0.5826, 0.6877, 0.7772], ["O", 0.6802, 0.1467, 0.5773], ["O", 0.9122, 0.8905, 0.4548], ["O", 0.3021, 0.2118, 0.8297], ["O", 0.3608, 0.4024, 0.977], ["O", 0.4667, 0.0242, 0.8151], ["O", 0.3061, 0.6812, 0.6646], ["O", 0.6006, 0.8055, 0.8837], ["O", 0.8748, 0.3599, 0.4569], ["O", 0.2513, 0.497, 0.5127], ["O", 0.4887, 0.5095, 0.657], ["O", 0.9459, 0.7264, 0.8512], ["Zr", 0.2315, 0.7723, 0.9239], ["Ta", 0.8314, 0.8673, 0.8237], ["O", 0.3178, 0.4529, 0.8449], ["O", 0.5623, 0.555, 0.8237], ["O", 0.1308, 0.9218, 0.9257], ["Zr", 0.8965, 0.3224, 0.6863], ["O", 0.7375, 0.9933, 0.5182], ["Ta", 0.196, 0.2973, 0.709], ["O", 0.2288, 0.5097, 0.7073], ["O", 0.5081, 0.8855, 0.6494], ["O", 0.9034, 0.1684, 0.7828], ["O", 0.5062, 0.0166, 0.4867], ["O", 0.5183, 0.7555, 0.5151], ["O", 0.5384, 0.3068, 0.812], ["Ta", 0.7559, 0.7306, 0.6052], ["O", 0.6332, 0.561, 0.737], ["O", 0.8685, 0.6016, 0.6074], ["Ta", 0.1241, 0.3451, 0.5941], ["O", 0.3561, 0.8442, 0.9717], ["O", 0.1457, 0.6728, 0.4485], ["O", 0.8665, 0.3627, 0.9769], ["O", 0.3966, 0.3796, 0.4556], ["Ta", 0.6194, 0.0228, 0.6102], ["O", 0.7662, 0.5436, 0.5285], ["Zr", 0.2655, 0.689, 0.7332], ["O", 0.197, 0.6361, 0.9734], ["Zr", 0.3581, 0.6236, 0.8334], ["O", 0.0389, 0.3448, 0.7311], ["O", 0.366, 0.8503, 0.7142], ["O", 0.4971, 0.4913, 0.5238], ["O", 0.8419, 0.1654, 0.7003], ["O", 0.7986, 0.4022, 0.8237], ["O", 0.1955, 0.6471, 0.7932], ["Ta", 0.583, 0.6497, 0.91], ["O", 0.6114, 0.4835, 0.8972], ["O", 0.0726, 0.2792, 0.8124], ["O", 0.2747, 0.0876, 0.956], ["O", 0.1873, 0.2624, 0.9037], ["O", 0.4859, 0.2415, 0.5302], ["O", 0.0543, 0.3167, 0.6485], ["Ta", 0.0489, 0.09, 0.8072], ["O", 0.3065, 0.2896, 0.7503], ["Ta", 0.877, 0.7864, 0.9193], ["Zr", 0.4294, 0.1795, 0.7858], ["O", 0.7679, 0.6649, 0.916], ["O", 0.7345, 0.7401, 0.8021], ["O", 0.5768, 0.8075, 0.7391], ["O", 0.6018, 0.1424, 0.7489], ["O", 0.6281, 0.6701, 0.5783], ["O", 0.2374, 0.9557, 0.6583], ["O", 0.2874, 0.3346, 0.5712], ["O", 0.0952, 0.0957, 0.4591], ["O", 0.6074, 0.5916, 0.454], ["Ta", 0.609, 0.6153, 0.5152], ["O", 0.2556, 0.0112, 0.529], ["O", 0.9952, 0.5499, 0.4924], ["O", 0.3577, 0.8726, 0.4541], ["O", 0.7411, 0.0808, 0.9539], ["O", 0.9963, 0.9821, 0.527], ["O", 0.5801, 0.0911, 0.6614], ["Ta", 0.2034, 0.3303, 0.8521], ["O", 0.7289, 0.9618, 0.7182], ["O", 0.8325, 0.9119, 0.8799], ["O", 0.7401, 0.9033, 0.6147], ["O", 0.0776, 0.4699, 0.8602], ["O", 0.4729, 0.7766, 0.8178], ["O", 0.2453, 0.2476, 0.4932], ["Ta", 0.3663, 0.3611, 0.5191], ["Ta", 0.9234, 0.5747, 0.5495], ["Ta", 0.1224, 0.0953, 0.5169], ["O", 0.8211, 0.3755, 0.742], ["Ta", 0.4779, 0.9118, 0.859], ["O", 0.0014, 0.4293, 0.5685], ["Zr", 0.5386, 0.9691, 0.7088], ["Ta", 0.3477, 0.8367, 0.6417]]}, "definitions": "The barrier for holes is the channel's valence edge less the insulator's, and that for electrons is the insulator's conduction edge less the channel's. By our own rule, the glass's valence edge passes over one filled level for every 20 anions, which in oxides usually puts it 0.2 to 0.7 eV under the highest, and with nitrogen can put it further. Its conduction edge passes over up to as many empty levels that are spread over fewer than ten atoms.", "run_times": ["r²SCAN and HSE06 on the channel's crystal in our DFT code (8 atoms): 49 s on 16 vCPUs (AMD EPYC).", "melt, quench and vibrations of the glass with PET-MAD, 6 runs (102 atoms): 1,715 to 2,335 s each on 4 vCPUs (AMD EPYC).", "r²SCAN relaxation of the glass in our DFT code, 6 runs (102 atoms): 155 to 706 s each on 16 vCPUs (AMD EPYC, Intel Xeon).", "levels of the glass in our DFT code, once with HSE06 and twice with dielectric-dependent PBE0, 6 runs (102 atoms): 249 to 494 s each on 16 vCPUs (AMD EPYC, Intel Xeon).", "melt and quench of the insulator on the channel with PET-MAD, 10 runs (219 atoms): 497 to 1,526 s each on 16 vCPUs (AMD EPYC, Intel Xeon).", "r²SCAN relaxation of the stack in our DFT code, 10 runs (219 atoms): 157 to 422 s each on 16 vCPUs (AMD EPYC, Intel Xeon)."]}